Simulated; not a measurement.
{"material": "P6₃/mmc AuSn(0001) on Fm-3m DyH₂(111)", "family": "joints between two conductors", "design": {"substrate": "DyH2", "film": "AuSn", "fit": 1}, "method": "One abrupt interface between two stoichiometric slabs in vacuum, at 0 K, with the film strained to the substrate. Indices are on the axes of each space group's standard setting. Each crystal was relaxed beforehand in r²SCAN+rVV10 in VASP. The learned potential PET-MAD ranked its faces and endings, and with D3 chose the arrangement, and but for magnetic metals and some other magnets set the film's thinning and inner displacements and each slab's far face, which DFT holds as they are. r²SCAN+rVV10 in our DFT code (PAW, 480 eV, dipole correction) relaxed up to 6 Å on each side of the interface, and the same atoms of each slab alone, for up to three pairs of endings. The values are those of the pair with the highest work of separation less the cost of its two cuts, which is the potential's less what the bare slabs gain in DFT. That pair's bare film is then compared, by its shape, with a table, made once beforehand, of the substrates that this library's calculations relaxed for the same cut of its face. Here the most like of them lies clearly above the lowest in a cell that tiles this one, of those with no more paired anions. So the film is also started from that lowest slab, strained to fit, and relaxed and run in the same way as the search's. It ends 0.34 J/m² lower, so the work of separation, the film's bare levels and the contact potential are that film's.", "check_against_measurements": {"summary": "The works were compared with published values for 30 pairs. The 6 pairs of solid elements, whose values rest on estimated surface energies, were 0.27 J/m² off (root mean square), but the 24 of a metal on a carbide, nitride or boride, mostly measured as liquid drops and then raised by 28% (the median by which the solid metals' calculated surface energies exceed their liquids' measured surface tensions), were 1.3 J/m² too high on average, and their differences hardly beat predicting none (1.15 against 1.26 J/m²). The work functions of 41 faces, nearly all of elements, were 0.31 eV off, and 0.11 eV too low on average. Works between other compounds, and the distance, are unchecked. About a fifth of the library was added after this comparison: most of its magnets, ordered alloys and semimetals, every crystal of over 24 atoms, and those with Pr, Nd or a noble gas.", "properties": {"work of separation": {"bar": "missed, with an error in a change of 1.18 J/m², against a bar of 0.45 and 1.44 for predicting no change", "least_change_taken_as_resolved": "1.45 J/m²"}, "contact potential": {"bar": "missed, with an error in a change of 0.41 eV, against a bar of 0.30 and 0.82 for predicting no change", "least_change_taken_as_resolved": "0.45 eV"}}}, "known_limit": "Where our DFT code holds a lanthanide's 4f shell in the core, it uses pslibrary's PAW files with an added f projector. That projector was set by agreement with VASP, so a repeat in VASP isn't wholly independent.", "warnings": ["The 4f electrons of Dy are held in the core, as for a trivalent atom, by pslibrary's PAW files with an added f projector that was set by agreement with VASP.", "Nothing tests how far the two crystals would react in time, or whether this interface could be grown. Other faces, endings or oxygen contents can give very different values."], "caution": "Some of these results are doubtful; see the notes after them.", "substrate": {"formula": "DyH2", "space_group": "Fm-3m", "lattice_lengths_A": [5.168, 5.168, 5.168], "face": "(111)", "cells_in_the_ending": 1, "outer_planes_before_relaxing": "H, Dy at 0.7 Å, H at 1.5 Å, H at 3.0 Å", "on_the_relaxed_bare_face": "each element's outermost atom lies at a depth of 0.0 Å for H and 0.9 Å for Dy", "bare_work_function_eV": 2.96}, "film": {"formula": "AuSn", "space_group": "P6_3/mmc", "lattice_lengths_A": [4.334, 4.334, 5.586], "face": "(0001)", "cells_in_the_ending": 1, "outer_planes_before_relaxing": "Au, Sn at 1.4 Å, Au at 2.8 Å", "on_the_relaxed_bare_face": "each element's outermost atom lies at a depth of 0.0 Å for Au and 0.4 Å for Sn", "note": "The lattice lengths are the unstrained crystal's, and the bare levels the strained film's.", "bare_work_function_eV": null}, "fit": "3 cells of AuSn(0001) on 4 of DyH₂(111), with [01-10] along [10-1], in 46.3 Å² and 78 atoms; the film is strained by −2.6% and −2.6% in the plane and +3.2% along its normal", "values": {"work_of_separation_J_per_m2": 1.86, "shortest_distance_across_A": 2.82, "contact_potential_eV": null}, "standard_errors": {}, "definitions": {"work_of_separation_J_per_m2": "The energy to part the interface into two relaxed slabs, with the film still strained.", "shortest_distance_across_A": "The shortest distance between an atom of the substrate and one of the film.", "contact_potential_eV": "The film's work function less the substrate's, on the bare faces that join."}, "search": ["the learned potential PET-MAD, with D3's dispersion, relaxed 32 placings of 2 pairs of endings, and has a work of separation of 2.17 J/m² for this one, against its own bare slabs", "DyH₂ ends, before relaxing and in one cell of its face, in H, Dy at 0.7 Å, H at 1.5 Å, H at 3.0 Å", "AuSn ends, before relaxing and in one cell of its face, in Au, Sn at 1.4 Å, Au at 2.8 Å", "the potential has no spin, and was given Y in place of Dy"], "other_endings": ["with AuSn ending in Sn, Au at 1.4 Å, Sn at 2.8 Å, the search's own cells rank 0.91 J/m² behind in the same DFT, and that pair was taken no further"], "bonding": "shortest distance across 2.82 Å (Au–Dy, the film's atom first); contacts within 1.17 times their covalent radii and 0.7 Å of both atoms' shortest: Au–Dy 17.3 per nm² at 2.82–3.01 Å", "structure": {"cell_A": [[7.309, 0.0, 0.0], [-3.654, 6.33, 0.0], [0.0, 0.0, 38.4]], "symbols": "H Dy H H Dy H H Dy H H Dy H H Dy H H Dy H H Dy H H Dy H H Dy H H Dy H H Dy H H Dy H H Dy H H Dy H H Dy H H Dy H Sn Au Sn Au Sn Au Sn Au Sn Au Sn Au Sn Au Sn Au Sn Au Sn Au Sn Au Sn Au Sn Au Sn Au Sn Au", "substrate_atoms": 48, "positions_from_the_learned_potential_A": [[-0.01, 2.11, 6.69], [3.65, 6.33, 7.62], [1.82, 1.05, 8.3], [3.65, 6.33, 9.81], [1.82, 1.05, 10.58], [-0.01, 2.11, 11.33], [1.81, 1.05, 12.85], [-0.01, 2.13, 13.59], [7.3, 0.0, 14.33], [-0.11, 2.08, 15.83], [7.3, 0.01, 16.58], [1.83, 1.05, 15.85], [-1.83, 5.28, 6.69], [5.47, 3.16, 7.62], [-0.01, 4.22, 8.3], [5.47, 3.16, 9.81], [-0.01, 4.22, 10.58], [-1.84, 5.27, 11.33], [-0.0, 4.22, 12.83], [-1.82, 5.26, 13.58], [5.45, 3.15, 14.35], [-1.94, 5.22, 15.77], [5.45, 3.2, 16.68], [0.0, 4.23, 15.5], [3.65, 2.11, 6.69], [-0.01, 6.33, 7.62], [5.47, 1.05, 8.3], [-0.01, 6.33, 9.81], [5.48, 1.05, 10.58], [3.65, 2.11, 11.33], [5.5, 1.06, 12.84], [3.67, 2.12, 13.55], [3.66, 0.04, 14.32], [3.74, 2.14, 15.76], [0.02, 6.33, 16.56], [5.49, 1.03, 17.08], [1.82, 5.28, 6.69], [1.82, 3.16, 7.62], [3.64, 4.22, 8.3], [1.82, 3.16, 9.81], [3.65, 4.22, 10.58], [1.82, 5.27, 11.33], [3.66, 4.23, 12.84], [1.82, 5.27, 13.57], [1.87, 3.16, 14.35], [1.89, 5.3, 15.8], [1.83, 3.11, 16.6], [3.59, 4.25, 17.0], [1.18, 2.01, 31.71], [3.62, 2.02, 30.38], [-1.26, 6.23, 28.89], [3.61, 2.02, 27.42], [1.18, 2.02, 25.98], [3.61, 2.02, 24.54], [-1.31, 6.23, 23.14], [3.57, 1.96, 21.73], [1.13, 2.15, 20.3], [3.6, 2.07, 18.84], [4.83, 4.12, 31.71], [-0.04, 4.12, 30.38], [6.05, 2.02, 28.89], [-0.04, 4.13, 27.42], [4.83, 4.13, 25.98], [-0.04, 4.13, 24.54], [6.08, 1.96, 23.08], [-0.08, 4.19, 21.72], [4.86, 4.01, 20.29], [0.13, 4.18, 18.73], [1.18, 6.23, 31.71], [3.62, 6.23, 30.38], [2.4, 4.12, 28.89], [3.61, 6.24, 27.42], [1.18, 6.24, 25.98], [3.61, 6.24, 24.54], [2.42, 4.18, 23.07], [3.67, 6.23, 21.47], [1.25, 6.25, 20.25], [-1.91, 6.24, 18.8]], "relaxed_positions_A": [[-0.01, 2.11, 6.69], [3.65, 6.33, 7.62], [1.82, 1.05, 8.3], [3.65, 6.33, 9.81], [1.82, 1.05, 10.58], [-0.01, 2.11, 11.33], [1.81, 1.04, 12.84], [-0.02, 2.18, 13.58], [7.31, -0.0, 14.31], [-0.09, 2.14, 15.83], [7.3, 0.01, 16.51], [1.81, 1.04, 15.85], [-1.83, 5.28, 6.69], [5.47, 3.16, 7.62], [-0.01, 4.22, 8.3], [5.47, 3.16, 9.81], [-0.01, 4.22, 10.58], [-1.84, 5.27, 11.33], [0.0, 4.22, 12.72], [-1.77, 5.22, 13.57], [5.43, 3.13, 14.38], [-1.88, 5.2, 15.77], [5.39, 3.18, 16.7], [0.04, 4.26, 14.91], [3.65, 2.11, 6.69], [-0.01, 6.33, 7.62], [5.47, 1.05, 8.3], [-0.01, 6.33, 9.81], [5.48, 1.05, 10.58], [3.65, 2.11, 11.33], [5.51, 1.04, 12.84], [3.69, 2.13, 13.51], [3.67, 0.08, 14.3], [3.73, 2.12, 15.73], [0.0, 6.35, 16.53], [5.51, 1.03, 16.95], [1.82, 5.28, 6.69], [1.82, 3.16, 7.62], [3.64, 4.22, 8.3], [1.82, 3.16, 9.81], [3.65, 4.22, 10.58], [1.82, 5.27, 11.33], [3.65, 4.25, 12.84], [1.78, 5.24, 13.57], [1.91, 3.14, 14.32], [1.87, 5.27, 15.79], [1.87, 3.1, 16.56], [3.59, 4.28, 16.89], [1.13, 2.0, 31.63], [3.56, 2.0, 30.3], [-1.31, 6.22, 28.8], [3.56, 2.0, 27.33], [1.12, 2.0, 25.89], [3.56, 2.0, 24.45], [-1.36, 6.21, 23.04], [3.48, 1.93, 21.62], [1.04, 2.1, 20.18], [3.56, 2.03, 18.75], [4.78, 4.11, 31.63], [-0.09, 4.11, 30.3], [6.0, 2.0, 28.8], [-0.1, 4.11, 27.33], [4.78, 4.11, 25.89], [-0.1, 4.11, 24.45], [6.0, 1.97, 22.99], [-0.14, 4.16, 21.59], [4.77, 4.0, 20.21], [0.11, 4.15, 18.58], [1.13, 6.22, 31.63], [3.56, 6.22, 30.3], [2.34, 4.11, 28.8], [3.56, 6.22, 27.33], [1.12, 6.22, 25.89], [3.56, 6.22, 24.45], [2.35, 4.15, 22.98], [3.58, 6.22, 21.44], [1.2, 6.21, 20.16], [-1.94, 6.19, 18.74]], "largest_force_eV_per_A": 0.014}, "notes_on_the_results": {"warnings": ["The joined cell has rearranged, moving an atom of H in DyH₂ by 2.4 Å and an atom of Au in AuSn by 1.8 Å, and another search could end elsewhere.", "Alone, the slab of AuSn has rearranged, moving an atom of Au by 3.0 Å. Its bare levels are that slab's, and the work is measured against it.", "The joined cell is the search's own, and wasn't started again from the lower bare film, so it may not be the lowest. A lower one would have a higher work, and could have another line-up and dipole.", "The comparison with measurements had each search's own bare slabs and joined cell, so it doesn't test a work that is found this way."], "why_null": "Values of bare_work_function_eV and contact_potential_eV that aren't known to be sound are left out."}, "run_times": ["structure search with the learned potential PET-MAD and D3 (78 atoms): 160 s on 16 vCPUs (AMD EPYC).", "r²SCAN+rVV10 relaxation of a slab in our DFT code, 5 runs (30 to 78 atoms): 77 to 484 s each on 16 vCPUs (Intel Xeon).", "r²SCAN+rVV10 single point of a slab in our DFT code, 5 runs (30 to 78 atoms): 48 to 321 s each on 16 vCPUs (Intel Xeon).", "r²SCAN+rVV10 relaxation of the film that starts from the table's slab in our DFT code (30 atoms): 58 s on 16 vCPUs (Intel Xeon).", "r²SCAN+rVV10 single point of the film that starts from the table's slab in our DFT code (30 atoms): 143 s on 16 vCPUs (Intel Xeon)."]}